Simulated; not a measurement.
{"formula": "Re", "space_group": "P6_3/mmc", "property": "sound speeds, the Debye temperature, and rough estimates of the thermal conductivity", "method": {"name": "Christoffel's equation for sound, starting from the crystal as relaxed in optB86b-vdW", "program": "VASP 6.6.1", "run_in": "optB86b-vdW", "by_quantity": ["Debye temperature, longitudinal speed of sound, transverse speed of sound: optB86b-vdW, from the elastic constants"], "in_general": "The elastic constants, from strained cells in the ground state's own method, give the speeds and the Debye temperature. Cahill's model gives the conductivity of a glass, and Slack's formula a rough one for the crystal, with no scattering calculated and the anharmonicity guessed from Poisson's ratio. In our test on 51 measured crystals, with r²SCAN's elastic constants, Slack's was typically off by a factor of 2.6, either way. The ground state's own program gives the stresses. Our own scripts fit the elastic constants to them, and apply the published formulas."}, "structure": {"cell": {"a": 2.765, "c": 4.461}, "sites": [["Re", "2c", "1/3", "2/3", 0.25]], "relaxed_in": "optB86b-vdW", "starting_structure": "a measured one from the Crystallography Open Database"}, "values": {"longitudinal_sound_speed_of_a_polycrystal_in_km/s": 5.44, "shear_sound_speed_of_a_polycrystal_in_km/s": 2.93, "Debye_mean_of_the_sound_speeds_in_km/s": 3.27, "highest_sound_speed_in_any_direction_in_km/s": 5.74, "lowest_sound_speed_in_any_direction_in_km/s": 2.77, "acoustic_impedance_of_a_polycrystal_in_MRayl": 113.8, "Debye_temperature_from_the_elastic_constants_in_K": 396, "least_lattice_thermal_conductivity_at_300_K_by_Cahill's_model_in_W/(m_K)": 0.93, "lattice_thermal_conductivity_at_300_K_by_Slack's_formula_in_W/(m_K)": null}, "notes_on_the_results": {"notes": ["Sound, from the elastic constants by VASP's optB86b-vdW: in a polycrystal 5.44 km/s lengthwise and 2.93 in shear, from a bulk modulus of 379 GPa, a shear modulus of 180 GPa and a density of 20.94 g/cm³. Its acoustic impedance is 113.8 MRayl.", "The three waves' speeds in km/s are 5.50, 2.91 and 2.77 along a; 5.74, 2.77 and 2.77 along c. Over all directions they range from 2.77 to 5.74.", "Debye temperature: 396 K, from a mean speed of 3.27 km/s, which is over the single crystal's directions and weights the slowest waves most.", "Cahill's model gives 0.93 W/(m K) at 300 K for the conductivity that its lattice would have as a glass, which is roughly the least that it could have.", "In optB86b-vdW it is a metal, whose electrons carry and scatter heat, so Slack's estimate is left out."]}, "run_times": {"this_calculation": ["The learned potential PET-OMat, finite-difference Hessian to precondition DFT's relaxation, 4 runs (2 atoms): 1 to 10 s each on 4 vCPUs (AMD EPYC), summing to 21 s.", "VASP, optB86b-vdW relaxation in a fixed cell for the elastic constants, 4 runs (2 atoms, 15,138 k-points): from 65 s (1 step) to 29 min (9 steps) on 16 vCPUs, summing to 53 min.", "Together these used 14 vCPU-hours."]}}